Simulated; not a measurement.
{"formula": "Sc8CP3Te3", "space_group": "R-3m", "property": "optical response and colour of a metal", "method": {"name": "r²SCAN", "program": "dft", "known_error": "In our tests on 21 metals, its reflectance near 633 nm missed the measured one by 4 percentage points in the median, but by 19 to 28 in copper, TiN and AuAl₂, and in an earlier test by 38 in VN."}, "notes": ["The spectrum is that of independent particles, without local fields or spin–orbit coupling. The free electrons' damping isn't calculated, but taken as 0.1 eV. The transitions between bands are smeared by 0.1 eV, and their lifetimes, which would smooth peaks and dips, are left out.", "A reflectance is a flat surface's at normal incidence, and the colour is that of its mirror reflection in daylight. They and ε are means over polarisations. The film is free-standing and has that mean ε, and the sunlight is AM1.5G. The sphere is far smaller than the wavelength, and a value for a range is a mean over photon energy.", "The lowest plasmon is taken as the first energy at which ε₁ rises through zero with an ε₂ under 2, or under 5 if that zero is sharp. The strongest peak of energy loss can lie far higher. Over 8 eV ε₁ often grazes zero, so the plasmon can be many eV wide, and another zero could have counted. Its energy hasn't been tested against measurement."], "values": {"unscreened_plasma_energy_of_free_electrons_eV": 2.7, "least_unscreened_plasma_energy_over_polarisations_eV": 1.62, "polarisation_of_plasmon_and_onset": "across c", "lowest_plasmon_eV": 16.65, "interband_onset_eV": null, "reflectance_percent": {"450 nm": 35, "550 nm": 29, "633 nm": 29, "650 nm": 29}, "permittivity_at_633_nm": {"ε1": 7.1, "ε2": 6.3}, "interband_ε2": {"0.5 eV": 15, "0.75 eV": 5.0, "1 eV": 8.4, "1.25 eV": 6.9, "1.5 eV": 4.7, "2 eV": 6.1, "3 eV": 8.5, "5 eV": 8.1}, "colour_CIELAB": {"L*": 61, "a*": 0, "b*": -7, "C*": 7}, "sunlight_absorbed_by_an_opaque_piece_percent": 64, "daylight_through_a_10_nm_film_percent": 51, "width_of_hyperbolic_range_eV": 0.0, "absorption_of_a_small_sphere_in_water_um2_per_um3": {"400 to 700 nm": 11, "700 to 1350 nm": 10}, "mean_interband_ε2_from_800_to_2500_nm": 7.0}, "structure": {"cell": {"a": 7.62, "c": 20.055}, "sites": [["Sc", "6c", 0, 0, 0.267], ["Sc", "18h", 0.1483, 0.8517, 0.0622], ["C", "3a", 0, 0, 0], ["P", "9e", 0.5, 0, 0], ["Te", "9d", 0.5, 0, 0.5]], "relaxed_in": "r²SCAN", "starting_structure": "a calculated one from the Alexandria database"}, "ground_state": {"method": "r²SCAN", "program": "dft", "energy_above_hull_meV_per_atom": 90, "magnetic_order": "none"}, "notes_on_the_results": {"notes": ["The free electrons' plasma energy is 2.70 eV (3.1 across c and 1.6 along c). The plasmon is given for light polarised across c, where the crystal conducts best. That polarisation's ε₁ first rises through zero at 1.43 eV, but with an ε₂ of 5.1 that is too damped to count as a plasmon. The lowest zero that is sharp, or has little loss, is the plasmon at 16.65 eV. By axis, the lowest plasmons are: none under 8 eV (a zero at 1.43 eV is too damped) across c and 0.73 eV along c.", "Up to 8 eV, the mean ε₂ of the transitions between bands has local peaks of 8.4 at 1.0 eV and 11 at 3.4 eV. For light polarised across c, the ε₂ of the transitions between bands is already over 1 at 0.3 eV, the lowest energy that is looked at, so no onset is given. A clear window, in which it stays under 1 just above the plasmon, is looked for only where the plasmon lies under 5 eV.", "At 633 nm, depending on the polarisation, it reflects 26% across c and 34% along c, a contrast of 9 points by the unrounded values.", "Between 0.5 and 5 eV, a small sphere of it in water absorbs with its most prominent peak at 1.40 eV, where its cross-section for each volume is 15 μm² per μm³ and ε is −0.43 + 5.5i for the polarisation that absorbs most. By 5 eV that cross-section has risen further, to 51. The sphere's plasmon needs ε₁ near −3.5 and a small ε₂.", "From 0.73 eV to 1.42 eV, ε₁ is negative for one polarisation and positive for another, and that is the widest of several such stretches. But to count as hyperbolic it has to be larger in size than ε₂ in both, and no such range is 0.05 eV wide. Within that stretch it comes nearest at 0.77 eV, where ε is −7.2 + 9.0i across c and 2.2 + 2.8i along c."]}, "run_times": {"this_property": ["r²SCAN single point with independent-particle optics (15 atoms, 6×6×6 k-mesh, 214 bands, k·p interpolation between the k-points): 4.6 min on 4 vCPUs (Intel Xeon)."]}}